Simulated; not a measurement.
{"formula": "SrSeO3", "space_group": "P2_1/m", "property": "shifts of the vibrations at Γ with pressure", "method": {"name": "harmonic modes at Γ, from force constants by perturbation theory in r²SCAN, in cells with 2% less and more volume, with the shape and atoms relaxed", "program": "The DFT code, with our own scripts for the modes and their slopes", "known_error": "In our tests on 14 insulators without moments, half of 62 measured slopes, all under 10 cm⁻¹ per GPa, were met within 0.4, and nine in ten within 1.1."}, "notes": ["A Grüneisen parameter is −d ln ν/d ln V, and a slope is that times the frequency over the bulk modulus, both at zero pressure and 0 K.", "In our tests, two codes' Grüneisen parameters differed by up to 0.15 for lines above 170 cm⁻¹, and mostly by up to 0.4 for those from 90 to 150, and none under 90 was compared. For a line near 90 cm⁻¹ that pressure softens fast, they were −5.9 and −4.4.", "Polar modes are taken at their transverse frequencies.", "The cell's angles change too, so the axes' changes needn't add up to the volume's.", "Wavevectors q are in the reciprocal axes of the conventional cell.", "The remaining notes are on the crystal's structure and ground state.", "The gap in r²SCAN is typically 20 to 30% too narrow, by our tests."], "caution": "Some of these results are doubtful; see the notes after them.", "structure": {"cell": {"a": 4.469, "b": 5.476, "c": 6.55, "beta": 107.23}, "sites": [["Sr", "2e", 0.1563, 0.25, 0.2997], ["Se", "2e", 0.4326, 0.25, 0.8422], ["O", "2e", 0.8275, 0.25, 0.8899], ["O", "4f", 0.3222, 0.0103, 0.6708]], "relaxed_in": "r²SCAN", "starting_structure": "a measured one from the Crystallography Open Database"}, "values": {"highest_mode_slope_cm-1_per_GPa": 4.9, "highest_mode_gruneisen_parameter": 0.34, "least_gruneisen_parameter_of_modes_from_50_cm-1": 0.01, "modes": [{"frequency_cm-1": 66, "symmetry": "Au", "allowed_in": "infrared", "gruneisen_parameter": 7.9, "slope_cm-1_per_GPa": 9.5, "kinetic_energy_and_motion": "O 57%, Sr 32%"}, {"frequency_cm-1": 85, "symmetry": "Bg", "allowed_in": "Raman", "gruneisen_parameter": 1.7, "slope_cm-1_per_GPa": 2.6, "kinetic_energy_and_motion": "Sr 57%, Se 33%"}, {"frequency_cm-1": 87, "symmetry": "Ag", "allowed_in": "Raman", "gruneisen_parameter": 1.0, "slope_cm-1_per_GPa": 1.6, "kinetic_energy_and_motion": "Se 47%, Sr 34%, O 19%; shifts SeO₃ groups"}, {"frequency_cm-1": 110, "symmetry": "Bg", "allowed_in": "Raman", "gruneisen_parameter": 2.6, "slope_cm-1_per_GPa": 5.2, "kinetic_energy_and_motion": "Se 36%, O 34%, Sr 30%"}, {"frequency_cm-1": 113, "symmetry": "Ag", "allowed_in": "Raman", "gruneisen_parameter": 0.9, "slope_cm-1_per_GPa": 1.8, "kinetic_energy_and_motion": "Sr 62%, Se 27%"}, {"frequency_cm-1": 126, "symmetry": "Ag", "allowed_in": "Raman", "gruneisen_parameter": 2.4, "slope_cm-1_per_GPa": 5.5, "kinetic_energy_and_motion": "Sr 65%, Se 24%"}, {"frequency_cm-1": 136, "symmetry": "Bu", "allowed_in": "infrared", "gruneisen_parameter": 2.5, "slope_cm-1_per_GPa": 6.0, "kinetic_energy_and_motion": "Sr 56%, Se 29%, O 16%"}, {"frequency_cm-1": 156, "symmetry": "Bu", "allowed_in": "infrared", "gruneisen_parameter": 1.9, "slope_cm-1_per_GPa": 5.2, "kinetic_energy_and_motion": "Sr 59%, Se 26%"}, {"frequency_cm-1": 158, "symmetry": "Au", "allowed_in": "infrared", "gruneisen_parameter": 1.9, "slope_cm-1_per_GPa": 5.5, "kinetic_energy_and_motion": "O 58%, Sr 22%, Se 20%; turns SeO₃ groups"}, {"frequency_cm-1": 160, "symmetry": "Ag", "allowed_in": "Raman", "gruneisen_parameter": 2.2, "slope_cm-1_per_GPa": 6.3, "kinetic_energy_and_motion": "Se 43%, Sr 36%, O 21%; shifts SeO₃ groups"}, {"frequency_cm-1": 176, "symmetry": "Bg", "allowed_in": "Raman", "gruneisen_parameter": 1.95, "slope_cm-1_per_GPa": 6.2, "kinetic_energy_and_motion": "O 91%; turns SeO₃ groups"}, {"frequency_cm-1": 189, "symmetry": "Au", "allowed_in": "infrared", "gruneisen_parameter": 2.17, "slope_cm-1_per_GPa": 7.4, "kinetic_energy_and_motion": "O 93%; turns SeO₃ groups"}, {"frequency_cm-1": 215, "symmetry": "Bg", "allowed_in": "Raman", "gruneisen_parameter": 1.56, "slope_cm-1_per_GPa": 6.0, "kinetic_energy_and_motion": "O 92%; turns SeO₃ groups"}, {"frequency_cm-1": 216, "symmetry": "Ag", "allowed_in": "Raman", "gruneisen_parameter": 2.04, "slope_cm-1_per_GPa": 8.0, "kinetic_energy_and_motion": "O 94%; turns SeO₃ groups"}, {"frequency_cm-1": 229, "symmetry": "Bu", "allowed_in": "infrared", "gruneisen_parameter": 1.84, "slope_cm-1_per_GPa": 7.6, "kinetic_energy_and_motion": "O 91%; turns SeO₃ groups"}, {"frequency_cm-1": 359, "symmetry": "Au", "allowed_in": "infrared", "gruneisen_parameter": 0.51, "slope_cm-1_per_GPa": 3.3, "kinetic_energy_and_motion": "O 89%; bends SeO₃ groups"}, {"frequency_cm-1": 372, "symmetry": "Bg", "allowed_in": "Raman", "gruneisen_parameter": 0.56, "slope_cm-1_per_GPa": 3.8, "kinetic_energy_and_motion": "O 92%; bends SeO₃ groups"}, {"frequency_cm-1": 392, "symmetry": "Ag", "allowed_in": "Raman", "gruneisen_parameter": 0.52, "slope_cm-1_per_GPa": 3.7, "kinetic_energy_and_motion": "O 92%; bends SeO₃ groups"}, {"frequency_cm-1": 401, "symmetry": "Bu", "allowed_in": "infrared", "gruneisen_parameter": 0.49, "slope_cm-1_per_GPa": 3.5, "kinetic_energy_and_motion": "O 90%; bends SeO₃ groups"}, {"frequency_cm-1": 438, "symmetry": "Bu", "allowed_in": "infrared", "gruneisen_parameter": 0.31, "slope_cm-1_per_GPa": 2.4, "kinetic_energy_and_motion": "O 73%, Se 27%; bends SeO₃ groups"}, {"frequency_cm-1": 458, "symmetry": "Ag", "allowed_in": "Raman", "gruneisen_parameter": 0.43, "slope_cm-1_per_GPa": 3.5, "kinetic_energy_and_motion": "O 82%, Se 18%; bends SeO₃ groups"}, {"frequency_cm-1": 705, "symmetry": "Au", "allowed_in": "infrared", "gruneisen_parameter": 0.47, "slope_cm-1_per_GPa": 6.0, "kinetic_energy_and_motion": "O 80%, Se 20%; stretches Se–O antisymmetrically"}, {"frequency_cm-1": 724, "symmetry": "Bu", "allowed_in": "infrared", "gruneisen_parameter": 0.07, "slope_cm-1_per_GPa": 1.0, "kinetic_energy_and_motion": "O 82%, Se 18%; stretches Se–O antisymmetrically"}, {"frequency_cm-1": 738, "symmetry": "Bg", "allowed_in": "Raman", "gruneisen_parameter": 0.45, "slope_cm-1_per_GPa": 6.0, "kinetic_energy_and_motion": "O 80%, Se 20%; stretches Se–O antisymmetrically"}, {"frequency_cm-1": 743, "symmetry": "Ag", "allowed_in": "Raman", "gruneisen_parameter": 0.01, "slope_cm-1_per_GPa": 0.1, "kinetic_energy_and_motion": "O 82%, Se 17%; stretches Se–O antisymmetrically"}, {"frequency_cm-1": 795, "symmetry": "Bu", "allowed_in": "infrared", "gruneisen_parameter": 0.34, "slope_cm-1_per_GPa": 4.9, "kinetic_energy_and_motion": "O 89%; stretches Se–O symmetrically"}, {"frequency_cm-1": 808, "symmetry": "Ag", "allowed_in": "Raman", "gruneisen_parameter": 0.34, "slope_cm-1_per_GPa": 4.9, "kinetic_energy_and_motion": "O 88%; stretches Se–O symmetrically"}], "bulk_modulus_GPa": 55, "percent_change_of_axes_for_1_percent_of_volume": {"a": 0.23, "b": 0.33, "c": 0.53}}, "ground_state": {"method": "r²SCAN", "program": "dft", "energy_above_hull_meV_per_atom": 0, "magnetic_order": "none"}, "notes_on_the_results": {"notes": ["Its harmonic spectrum, by frozen waves, has a mode of 41i cm⁻¹ at q = (1/2, 0, 0), so the crystal may distort at 0 K, and all of this is for the undistorted structure."]}, "run_times": {"this_property": ["r²SCAN relaxation in a fixed cell, 7 runs (10 atoms, 270 k-points): from 10 s (3 steps) to 18 s (5 steps) on 16 vCPUs (AMD EPYC), summing to 1.7 min.", "r²SCAN DFPT Γ-point phonons with their ground state, 3 runs (10 atoms, 60 k-points): 13 to 18 s each on 16 vCPUs (AMD EPYC), summing to 44 s.", "Together these used 39 vCPU-minutes."]}}